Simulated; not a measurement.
{"formula": "Er4Rh7Ge6", "space_group": "Im-3m", "property": "relaxed structure and formation energy", "method": {"name": "r²SCAN", "program": "our DFT code", "known_error": "On compounds of trivalent lanthanides with 4f in the core in our tests, it missed measured volumes by 1.5% and five formation enthalpies by 0.1 eV per atom on average. Its competing phases and elements may have used any of our builds. Put on one zero, their energies agreed within 0.13 meV per atom in nine of ten, but about one magnetic run in fifty ended in another state."}, "notes": ["A learned potential took the relaxation's first steps, and DFT finished it. No distortion of lower symmetry was looked for, except any that an order of spins or orbitals brings, so the crystal may be unstable against one.", "The hull is built from a list of measured and predicted phases of these elements, in the same method. Most of those were relaxed by a learned potential and then loosely by DFT, which in a few left the potential's cell as it was.", "The states at the Fermi level are averaged over about 0.1 eV.", "A label such as Rh1 counts that element's sites, in the structure's order.", "The formation energy is relative to hcp Er (taken without spin, though weak 5d moments would lower that metal by about 20 meV per atom in r²SCAN with 4f frozen), fcc Rh and diamond Ge.", "Our list of phases has no other structure of this formula, so none was compared.", "Er is calculated as trivalent, with its 4f electrons held in the core, so their moment and levels are left out. Its PAW file is pslibrary's, regenerated with an added f projector that was set by agreement with VASP.", "Holding 4f in the core leaves false steps in formation energy from one lanthanide to the next. The energy above the hull mostly cancels these steps. A frozen 4f shell overstates the lanthanides' contraction."], "structure": {"cell": {"a": 8.298}, "sites": [["Er", "8c", 0.25, 0.25, 0.25], ["Rh", "2a", 0, 0, 0], ["Rh", "12d", 0.25, 0, 0.5], ["Ge", "12e", 0.3209, 0, 0]], "relaxed_in": "r²SCAN", "before_relaxation": {"source": "a calculated one from the Materials Project", "space_group": "Im-3m", "cell": {"a": 8.301}, "sites": [["Er", "8c", 0.25, 0.25, 0.25], ["Rh", "2a", 0, 0, 0], ["Rh", "12d", 0.25, 0, 0.5], ["Ge", "12e", 0.3209, 0, 0]]}}, "values": {"formation_energy_eV_per_atom": -1.034, "energy_above_hull_meV_per_atom": 0, "band_gap_eV": 0.0, "states_at_fermi_level_per_eV_per_atom": 0.48, "unenhanced_sommerfeld_coefficient_mJ_per_K2_per_mol_of_atoms": 1.14, "density_g_per_cm3": 10.61, "volume_Å3_per_atom": 16.8, "magnetic_order_without_4f_moments": "none", "dimensions_of_bonding": 3, "is_polar": false, "nearest_neighbours_Å": {"Rh–Ge": 2.55, "Er–Rh": 2.93}, "neighbours": {"Er": "6 Rh at 2.93 Å and 6 Ge at 2.99 Å [distorted cuboctahedron]", "Rh1": "6 Ge at 2.66 Å [octahedron]", "Rh2": "4 Ge at 2.55 Å, 4 Er at 2.93 Å and 4 Rh at 2.93 Å", "Ge": "5 Rh (4 at 2.55 and 1 at 2.66 Å), 1 Ge at 2.97 Å and 4 Er at 2.99 Å"}, "lowest_mixture_of_other_formulas": [{"formula": "ErRh2Ge2", "space_group": "I4/mmm", "share_of_atoms": 0.49, "formation_energy_eV_per_atom": -0.941, "structure_is_from": "the Materials Project"}, {"formula": "Er3Rh7Ge4", "space_group": "C2/m", "share_of_atoms": 0.275, "formation_energy_eV_per_atom": -0.945, "structure_is_from": "Alexandria"}, {"formula": "ErRhGe", "space_group": "Pnma", "share_of_atoms": 0.235, "formation_energy_eV_per_atom": -1.08, "structure_is_from": "the Materials Project"}], "energy_above_that_mixture_meV_per_atom": -59}, "notes_on_the_results": {"notes": ["The relaxed crystal is itself among the listed phases, one from the Materials Project, and the Materials Project or the COD lists a sample in its space group.", "No lower state came from starting with parallel spins."]}, "run_times": {"relaxation_and_ground_state": ["The learned potential PET-OMat, first guess at the structure, which DFT may not use (17 atoms): 8 s on 4 vCPUs (AMD EPYC).", "Our DFT code, r²SCAN single point, 5 runs (17 atoms): from 10 s (5×5×5 k-mesh, light settings) to 17 s (7×7×7 k-mesh) on 4 vCPUs (AMD EPYC), summing to 72 s.", "Our DFT code, r²SCAN relaxation (17 atoms, 5×5×5 k-mesh, 4 steps): 8 s on 16 vCPUs (AMD EPYC).", "Our DFT code, r²SCAN single point with band energies (17 atoms, 6×6×6 k-mesh, bands at 47 k-points): 9 s on 16 vCPUs (AMD EPYC).", "Together these used 9.9 vCPU-minutes."]}}